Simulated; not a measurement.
{"formula": "Ba6Au5", "space_group": "Immm", "property": "electric field gradients and quadrupole couplings", "method": {"name": "r²SCAN", "program": "dft", "known_error": "In our tests on 74 crystals, 83 quadrupole couplings of various elements lay typically 10% from the measured ones, and within 25% four times in five, though small ones can be far off."}, "notes": ["Spin–orbit coupling is left out, which can move the gradients at and beside Au. In our tests it moved some heavy elements' by next to nothing, and Bi's in Bi₂Se₃ by over half."], "caution": "Some of these results are doubtful; see the notes after them.", "values": {"sites": null}, "structure": {"cell": {"a": 5.641, "b": 7.975, "c": 16.92}, "sites": [["Ba", "4g", 0, 0.2426, 0], ["Ba", "8l", 0, 0.2535, 0.3305], ["Au", "2b", 0, 0.5, 0.5], ["Au", "4i", 0, 0, 0.167], ["Au", "4j", 0.5, 0, 0.3378]], "relaxed_in": "r²SCAN", "starting_structure": "a calculated one from the Alexandria database"}, "ground_state": {"method": "r²SCAN", "program": "dft", "energy_above_hull_meV_per_atom": 21, "magnetic_order": "none"}, "notes_on_the_results": {"notes": ["The gradients are for atoms at rest. Vzz is the tensor's principal value of largest size, in 10²¹ V/m², and η its asymmetry. C_Q is the size of eQVzz/h, for ¹⁹⁷Au, which has spin 3/2 and Q = +547 mb (Stone, IAEA, INDC(NDS)-0833, 2021). A site's number counts its element's sites in the structure's order. None is given as a value, since a gradient at Au didn't settle.", "At Au1, Vzz = −4.17 along c and η = 0.45, so ¹⁹⁷Au has C_Q = 55.2 MHz and its NQR line at 28.5 MHz. A coarser mesh of k-points changes it by 9%.", "The gradient at Au2 didn't settle, since its Vzz of about −1.60 changes by 0.69 on a coarser mesh of k-points.", "The gradient at Au3 didn't settle, since its Vzz of about −1.17 changes by 0.62 on a coarser mesh of k-points.", "By Löwdin's projections, Au1's d orbitals hold 9.71 electrons, and dxy + dx²−y² − (dxz + dyz)/2 − dz² is −0.01, with z along the axis of Vzz. These counts move charge from anions to cations, so they compare only between sites with like neighbours, and to about 0.03 electron. A positive imbalance makes Vzz more positive, but uneven p orbitals, which aren't counted, often outweigh it.", "Vzz at other sites: Ba1 −3.66, Ba2 +3.77.", "At another element's site that isn't called unsure, a coarser mesh of k-points may change the gradient by up to a quarter, or by 0.04 × 10²¹ V/m² where it is small."]}, "run_times": {"this_property": ["r²SCAN single point with electric field gradients (11 atoms, 480 k-points, 800 eV cutoff): 46 s on 16 vCPUs (AMD EPYC).", "r²SCAN single point with electric field gradients (11 atoms, 243 k-points, 800 eV cutoff): 76 s on 4 vCPUs (AMD EPYC).", "r²SCAN single point (11 atoms, 243 k-points): 34 s on 4 vCPUs (AMD EPYC).", "Together these used 20 vCPU-minutes."]}}